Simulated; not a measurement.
{"formula": "SrAlO(BO3)", "space_group": "Pccn", "property": "lattice thermal conductivity", "of": {"temperature_K": 300}, "method": {"name": "the phonons' Boltzmann equation with three-phonon, four-phonon and isotope scattering, and wave-like tunnelling between branches, on forces from r²SCAN", "program": "The DFT code, phono3py 4.13 and FourPhonon 1.3, with our own scripts for the force constants", "known_error": "Our test against measurement left out runs that failed such a check."}, "notes": ["The crystal is taken as perfectly ordered, and any mixing of its elements on one kind of site, as in a solid solution, would usually lower the conductivity, and greatly if their masses differ widely.", "An element's sites are numbered in the order in which the structure lists them.", "Wavevectors q are in the reciprocal axes of the conventional cell.", "The remaining notes are on the crystal's structure and ground state.", "The gap in r²SCAN is typically 20 to 30% too narrow, by our tests."], "caution": "Some of these results are doubtful; see the notes after them.", "structure": {"cell": {"a": 8.894, "b": 14.256, "c": 5.799}, "sites": [["Sr", "8e", 0.081, 0.1508, 0.2102], ["Al", "8e", 0.2091, 0.5712, 0.6282], ["B", "8e", 0.0977, 0.0873, 0.7136], ["O", "8e", 0.0262, 0.5384, 0.7188], ["O", "8e", 0.1164, 0.1801, 0.7629], ["O", "8e", 0.1965, 0.6244, 0.3571], ["O", "8e", 0.2093, 0.0429, 0.5856]], "relaxed_in": "r²SCAN", "starting_structure": "a calculated one from the Materials Project"}, "values": {"conductivity_W_per_m_K": null}, "ground_state": {"method": "r²SCAN", "program": "dft", "energy_above_hull_meV_per_atom": 70, "magnetic_order": "none"}, "notes_on_the_results": {"notes": ["The conductivity isn't settled, since the mesh of phonons is too coarse for it.", "The solution itself came to 1.82 W/(m K), as a mean over directions. That and the figures below may be far off, and count as no values. The force constants were fitted to the forces in 36 randomly displaced supercells, with Born charges found by perturbation theory with r²SCAN.", "By direction, the solution came to 1.52 W/(m K) along a, 1.26 along b and 2.68 along c.", "The heat capacity is 2.06 MJ/(m³ K). In displacements as large as classical thermal motion's, the cubic forces are 14% of the harmonic ones. The strongest bonds set that figure, which says little of a loosely held atom. Over all the modes, most of which carry little heat, the phonons' widths are on average 2.9% of their frequencies. Four-phonon collisions make 17% of the scattering of those that carry the heat.", "Half of the heat is carried by phonons below 63 cm⁻¹, and nine tenths below 612, in a spectrum that reaches 1408 and whose widest gap runs from 1008 to 1243. Half is carried by free paths of over 6.2 nm, in modes that hold 2.0% of the heat capacity. Half is carried by phonons that are faster than 2.2 km/s, and half by those that live longer than 3.0 ps. These medians follow whichever modes still carry the heat, so more scattering can raise them. Those figures are of the mean over directions. In the worst one, half of the heat is carried by modes that hold 0.20% of the heat capacity, and the carriers' velocities have a median component that way of 2.0 km/s, and their lifetimes a median of 7.5 ps. In the best, those are 2.2%, 1.9 km/s and 2.1 ps.", "By frequency, in steps of 100 cm⁻¹ from zero, the shares of the heat are 63, 9, 6, 8, 2, 1 and 6%, with 5% above 700. By branch, counted from the lowest at each wavevector, the first 6 carry 18, 16, 9, 4, 8 and 2%, and the other 162 together 44%.", "These are the 8 modes with the largest shares of the heat on this mesh of 63 wavevectors, each with its number of equivalent wavevectors, its frequency, speed and lifetime, and their joint share: branch 3 at q = (0, 0, 1/7), ×2, 44 cm⁻¹, 4.4 km/s, 12 ps, 4.4%; branch 5 at q = (0, 1/3, 0), ×2, 41 cm⁻¹, 4.5 km/s, 8.4 ps, 3.3%; branch 5 at q = (0, 1/3, 1/7), ×4, 56 cm⁻¹, 4.0 km/s, 5.4 ps, 3.0%; branch 1 at q = (0, 1/3, 0), ×2, 16 cm⁻¹, 2.1 km/s, 32 ps, 2.8%; branch 1 at q = (1/3, 0, 1/7), ×4, 39 cm⁻¹, 2.9 km/s, 6.5 ps, 2.6%; branch 2 at q = (1/3, 0, 1/7), ×4, 46 cm⁻¹, 2.8 km/s, 6.7 ps, 2.6%; branch 2 at q = (0, 1/3, 0), ×2, 19 cm⁻¹, 2.2 km/s, 26 ps, 2.5%; branch 2 at q = (0, 0, 1/7), ×2, 17 cm⁻¹, 2.2 km/s, 24 ps, 2.4%. The modes nearest Γ also stand for the longer waves that the mesh misses, so their shares, and those of the lowest frequencies, depend on the mesh. The four-phonon rates are sampled at random, so the lifetime and share of a mode that is scattered mostly that way can be far off.", "It would be 18% higher without four-phonon scattering, 3% higher with one isotope of each element, and 1% lower by relaxation times, which treat every collision as resisting the flow. Tunnelling between modes gives 25% of it, or 0.46 W/(m K), which is left out of the shares of the heat above. Our own correction for the longest sound waves, which phono3py's mesh samples poorly, gives 10% of the conductivity. In grains of 100 nm, whose walls scatter every phonon, it is 1.64 W/(m K), or 90% as much. That includes 0.46 W/(m K) of tunnelling, which was calculated again with the walls' scattering added to the modes' widths. Of the heat in those grains, tunnelling aside, half is carried below 78 cm⁻¹ and nine tenths below 652, and the lowest three branches carry 37%. With tunnelling, the conductivity within such a grain is 1.43 W/(m K) along a, 1.06 along b and 2.43 along c. Tunnelling isn't calculated again for the mean values without four-phonon scattering and with one isotope of each element, but is held at 0.46 W/(m K).", "By the fitted force constants, the lowest optical mode at Γ is 38 cm⁻¹, moving the atoms mostly along a, with 48% of its kinetic energy on Sr, 32% on O (11% on O3 and 10% on O1) and 16% on Al; and the lowest mode of the waves that double the cell, at q = (0, 1/2, 0), is 25 cm⁻¹, moving the atoms mostly along c, with 47% of its kinetic energy on Sr, 34% on O and 14% on Al. Under 40 cm⁻¹ the fit can be off by tens of cm⁻¹, and can hide a weak instability. A mode can be low because its atoms are heavy, so these shares needn't show which atom is held most loosely.", "A separate calculation of its harmonic spectrum, by frozen waves, found no imaginary mode at its own wavevectors.", "The remaining notes are on the crystal's structure and ground state.", "The crystal's relaxation moved far from the starting structure.", "Another structure of this formula, one from OQMD in space group Pccn too but with its atoms arranged differently, lies 69 meV per atom below the crystal."]}, "run_times": {"this_property": ["Drawing of randomly displaced supercells: 5 s on 4 vCPUs (AMD EPYC).", "r²SCAN single point, 40 runs: from 14 s (168 atoms, 2 k-points) to 60 s (168 atoms, 2×2×2 k-mesh) on 16 vCPUs (AMD EPYC), summing to 22 min.", "r²SCAN DFPT permittivity and Born charges with their ground state (56 atoms, 12 k-points, further k-points of its own for the field's response): 55 s on 16 vCPUs (AMD EPYC).", "phono3py and FourPhonon, phonon Boltzmann transport with three-phonon scattering and randomly sampled four-phonon processes, after a fit of force constants to given forces (56 atoms, 63 three-phonon q-points): 11 min on 16 vCPUs (AMD EPYC).", "Together these used 9.1 vCPU-hours."]}}